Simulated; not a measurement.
{"formula": "Y2SiO5", "space_group": "C2/c", "property": "the electronic and static permittivities, Born charges and optical vibrations at Γ", "method": {"name": "the dielectric response, starting from the crystal as relaxed in r²SCAN0", "program": "our DFT code", "run_in": "r²SCAN0", "as_run": ["Our DFT code calculated the response to a field and the vibrations at Γ by perturbation theory in r²SCAN0, for the relaxed crystal. The force constants come from a coarser k-mesh than usual, and are corrected by the change that r²SCAN shows between the two."], "by_quantity": ["birefringence: r²SCAN0, of the electrons alone, at long wavelengths; in size", "refractive index: r²SCAN0, of the electrons alone, at long wavelengths"], "in_general": "Perturbation theory gives the electronic permittivity and, except in most magnets, the Born charges. Where it can't take the ground state's functional, another stands in. Harmonic vibrations give the ions' part. Against measurements, r²SCAN's electronic permittivity was typically 5% off (HSE06's 2%), at worst 31% high or 66% low, and the top frequency 3%. Across 120 crystals, r²SCAN's static permittivity was typically 4% off below 20, and 21% above. Our DFT code gives the electrons' response and force constants. A repeat uses VASP. Our own scripts take slopes where runs give only forces or Berry phases, impose symmetry and sum rules, find the modes, and apply Gonze and Lee's formulas."}, "notes": ["Our DFT code calculated the response to a field and the vibrations at Γ by perturbation theory in r²SCAN0, for the relaxed crystal. The force constants come from a coarser k-mesh than usual, and are corrected by the change that r²SCAN shows between the two."], "structure": {"cell": {"a": 14.368, "b": 6.711, "c": 10.391, "beta": 122.22}, "sites": [["Y", "8f", 0.0368, 0.2446, 0.4657], ["Y", "8f", 0.1417, 0.1224, 0.8354], ["Si", "8f", 0.1814, 0.4097, 0.3072], ["O", "8f", 0.0175, 0.0948, 0.897], ["O", "8f", 0.09, 0.4973, 0.1414], ["O", "8f", 0.1193, 0.2144, 0.3208], ["O", "8f", 0.2038, 0.1465, 0.6754], ["O", "8f", 0.2006, 0.4314, 0.9362]], "relaxed_in": "r²SCAN0", "starting_structure": "a measured one from the Crystallography Open Database"}, "values": {"electronic_permittivity": 3.05, "static_permittivity": 10.2, "refractive_index": 1.748, "birefringence": 0.022, "lowest_optical_vibration_at_Γ_in_cm⁻¹": 62, "highest_vibration_at_Γ_without_the_longitudinal_shift_in_cm⁻¹": 1024, "highest_vibration_at_Γ_with_the_longitudinal_shift_in_cm⁻¹": 1082}, "notes_on_the_results": {"notes": ["Electronic permittivity ε∞, with the ions held: 3.03 along b, and from 3.03 to 3.11 in the plane of a and c, with a mean of 3.05. Well below the gap and above the vibrations, the mean gives a refractive index of 1.748, and the birefringence is 0.022.", "Born charges in e, as means over directions, with their range over an element's sites: Y +3.66 to +3.69, Si +3.23, O −2.34 to −2.03.", "Static permittivity, with the ions free and the cell held: 10.2 along b, and from 9.30 to 11.1 in the plane of a and c, with a mean of 10.2. Of the 7.16 that the ions add to the mean, 1.00 comes from the vibration at 219 cm⁻¹ (kinetic energy 71% O and 26% Y) and 0.57 from that at 316 cm⁻¹ (84% O and 14% Y). The lowest vibration that adds 0.1 or more is at 62 cm⁻¹ (62% Y and 34% O), and adds 0.25. The polar vibrations' mean frequency, weighted by what each adds and taken over inverse squares, is 200 cm⁻¹.", "Optical vibrations at Γ, without the longitudinal shift, run from 62 to 1024 cm⁻¹, and number 93. The lowest one's kinetic energy is 62% Y and 34% O, and the highest one's 59% O and 41% Si. With the field that a long polar wave brings, the highest frequency in any direction is 1082 cm⁻¹."]}, "run_times": {"this_calculation": ["Our DFT code, r²SCAN0 DFPT Γ-point phonons with their ground state (32 atoms, 12 k-points): 71 min on 32 vCPUs (Intel Xeon).", "Our DFT code, r²SCAN DFPT Γ-point phonons with their ground state, 2 runs (32 atoms): 6.6 min (12 k-points) and 11 min (30 k-points) on 16 vCPUs.", "Our DFT code, r²SCAN0 single point (32 atoms, 12 k-points): 64 s on 16 vCPUs (AMD EPYC).", "Our DFT code, r²SCAN0 DFPT permittivity and Born charges with their ground state (32 atoms, 12 k-points): 9.5 min on 32 vCPUs (Intel Xeon).", "Together these used 48 vCPU-hours."]}}